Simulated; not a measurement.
{"formula": "IrSi", "space_group": "Pnma", "property": "relaxed structure and ground state", "method": {"name": "PBE", "program": "VASP 6.6.1", "in_general": "The crystal is relaxed with density functional theory in VASP, a plane-wave PAW code, using PBE, a GGA functional, with spin. DFT starts from a learned potential's guess (PET-MAD or PET-OMat) where that lies near the starting structure, and from the starting structure too where the guess goes far. A few collinear magnetic orders are tried wherever a moment survives, and the relaxation keeps the starting symmetry unless such an order lowers it. All this is at 0 K, for perfectly ordered crystals, without zero-point energy, spin–orbit coupling, a Hubbard U or long-range dispersion forces. VASP gives the energies, forces and stresses, and our own optimiser moves the atoms and the cell, with the stress corrected for the finite cutoff."}, "structure": {"cell": {"a": 5.572, "b": 3.277, "c": 6.304}, "sites": [["Ir", "4c", 0.0024, 0.25, 0.2051], ["Si", "4c", 0.1821, 0.25, 0.5633]], "relaxed_in": "PBE", "starting_structure": "a measured one from the Crystallography Open Database", "before_relaxation": {"space_group": "Pnma", "cell": {"a": 5.558, "b": 3.211, "c": 6.273}, "sites": [["Ir", "4c", 0.005, 0.25, 0.2], ["Si", "4c", 0.19, 0.25, 0.57]]}}, "values": {"volume_Å3_per_atom": 14.39, "density_g_per_cm3": 12.71, "formation_energy_eV_per_atom": -0.686, "band_gap_eV": 0.0, "magnetic_order": "none"}, "measured": ["Measured at an unlisted temperature: a = 5.558 Å, b = 3.211 Å and c = 6.273 Å (Korst et al., Journal of Physical Chemistry 61, 1541, 1957; COD 1527672). The relaxed volume is 2.8% larger. In the measured cell, the relaxed fractional coordinates put every atom within 0.07 Å of its measured place."], "notes_on_the_results": {"notes": ["Relaxed IrSi: space group Pnma, 8 atoms in the primitive cell, 14.39 Å³ per atom, 12.71 g/cm³", "Neighbours: Ir has 6 Si at 2.42 to 2.56 Å and 4 Ir (2 at 2.84 and 2 at 3.06 Å). Si has 6 Ir at 2.42 to 2.56 Å and 2 Si at 2.73 Å.", "Formation energy: −0.686 eV per atom, from fcc Ir (space group Fm-3m) and Si (space group Fd-3m).", "Magnetism: no moments. No lower state came from starting with parallel spins.", "Band gap (PBE): none, so it is a metal. The density of states at the Fermi level, averaged over about 0.1 eV, is 0.40 per eV per atom."]}, "run_times": {"this_calculation": ["VASP, PBE single point, 4 runs (8 atoms): from 17 s (54 k-points, spin-polarised, light settings) to 32 s (400 k-points) on 16 vCPUs, summing to 1.7 min.", "The learned potential PET-OMat, finite-difference Hessian to precondition DFT's relaxation, 2 runs (8 atoms): 12 to 14 s each on 4 vCPUs (Intel Xeon).", "VASP, PBE relaxation, 2 runs (8 atoms): 65 s (400 k-points, 2 steps) and 2.1 min (168 k-points, 6 steps) on 16 vCPUs.", "VASP, PBE single point with band energies (8 atoms, 400 k-points, bands at 184 k-points): 60 s on 16 vCPUs (AMD EPYC).", "Together these used 95 vCPU-minutes."]}}